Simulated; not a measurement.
{"formula": "SrLa2O4", "space_group": "Pnma", "property": "lattice thermal conductivity", "of": {"temperature_K": 300}, "method": {"name": "the phonons' Boltzmann equation with three-phonon, four-phonon and isotope scattering, and wave-like tunnelling between branches, on forces from r²SCAN", "program": "The DFT code, phono3py 4.13 and FourPhonon 1.3, with our own scripts for the force constants", "known_error": "In our test of r²SCAN near 300 K on 7 crystals with such strongly damped phonons, it was typically a factor of 1.4 from the measured value, and mostly too low."}, "notes": ["The crystal is taken as perfectly ordered, and any mixing of its elements on one kind of site, as in a solid solution, would usually lower the conductivity, and greatly if their masses differ widely.", "The conductivity is a mean over directions, for the perfect lattice as it is at 0 K, whether or not that survives to this temperature.", "The force constants were fitted to the forces in 50 randomly displaced supercells, with Born charges found by perturbation theory with r²SCAN.", "The strongest bonds set the cubic forces' share, which says little of a loosely held atom.", "The carriers' medians are weighted by the heat that each mode carries, and that of the free path needn't be the product of the other two. These medians follow whichever modes still carry the heat, so more scattering can raise them.", "The carriers' speed along a direction is only its part that way, and the figures that name no direction are of the mean.", "Branches are counted from the lowest at each wavevector.", "The phonons' mesh has 195 wavevectors, and a listed mode's share of the heat is that of all its equivalent wavevectors together. The modes nearest Γ also stand for the longer waves that the mesh misses, so their shares, and those of the lowest frequencies, depend on the mesh.", "Tunnelling between branches is in the conductivity, and is left out of the shares of the heat and of the medians.", "An element's sites are numbered in the order in which the structure lists them.", "Wavevectors q are in the reciprocal axes of the conventional cell.", "The remaining notes are on the crystal's structure and ground state.", "The gap in r²SCAN is typically 20 to 30% too narrow, by our tests."], "caution": "Some of these results are doubtful; see the notes after them.", "values": {"conductivity_W_per_m_K": 1.7, "conductivity_by_axis_W_per_m_K": {"a": 1.3, "b": 2.5, "c": 1.2}, "isotopically_pure_conductivity_W_per_m_K": 1.7, "conductivity_in_100_nm_grains_W_per_m_K": 1.5, "conductivity_by_axis_within_one_100_nm_grain_W_per_m_K": {"a": 1.2, "b": 2.2, "c": 1.1}, "frequency_below_which_heat_is_carried_in_100_nm_grains_cm-1": {"50%": 71, "90%": 258}, "percent_of_heat_by_the_lowest_three_branches_in_100_nm_grains": 41, "lattice_thermal_diffusivity_mm2_per_s": 0.76, "isochoric_heat_capacity_MJ_per_m3_K": 2.19, "heat_carriers": {"median_free_path_nm": 4.8, "median_speed_km_per_s": 2.2, "median_lifetime_ps": 2.4, "percent_of_heat_capacity_that_carries_half_the_heat": 1.6}, "heat_carriers_along_the_best_direction": {"median_speed_km_per_s": 1.7, "median_lifetime_ps": 1.7, "percent_of_heat_capacity_that_carries_half_the_heat": 2.7}, "heat_carriers_along_the_worst_direction": {"median_speed_km_per_s": 1.7, "median_lifetime_ps": 7.0, "percent_of_heat_capacity_that_carries_half_the_heat": 0.21}, "frequency_below_which_heat_is_carried_cm-1": {"50%": 56, "90%": 229}, "percent_of_heat_by_frequency_cm-1": {"0 to 50": 46, "50 to 100": 25, "100 to 150": 14, "150 to 200": 3, "200 to 250": 3, "250 to 300": 2, "300 to 350": 1, "350 to 400": 3, "over 400": 2}, "percent_of_heat_by_branch": {"1": 19, "2": 17, "3": 13, "4": 2, "5": 3, "6": 2, "7 to 84": 43}, "modes_that_carry_the_most_heat": [{"branch": 3, "at": "q = (0, 1/13, 0)", "equivalent_wavevectors": 2, "frequency_cm-1": 40, "speed_km_per_s": 5.5, "lifetime_ps": 11, "percent_of_heat": 4.4}, {"branch": 1, "at": "q = (0, 0, 1/3)", "equivalent_wavevectors": 2, "frequency_cm-1": 23, "speed_km_per_s": 2.4, "lifetime_ps": 28, "percent_of_heat": 3.2}, {"branch": 3, "at": "q = (1/5, 1/13, 0)", "equivalent_wavevectors": 4, "frequency_cm-1": 48, "speed_km_per_s": 4.8, "lifetime_ps": 6.0, "percent_of_heat": 3.2}, {"branch": 1, "at": "q = (1/5, 0, 0)", "equivalent_wavevectors": 2, "frequency_cm-1": 16, "speed_km_per_s": 2.5, "lifetime_ps": 44, "percent_of_heat": 3.1}, {"branch": 2, "at": "q = (1/5, 0, 0)", "equivalent_wavevectors": 2, "frequency_cm-1": 17, "speed_km_per_s": 2.5, "lifetime_ps": 30, "percent_of_heat": 2.3}, {"branch": 2, "at": "q = (1/5, 1/13, 1/3)", "equivalent_wavevectors": 8, "frequency_cm-1": 35, "speed_km_per_s": 2.3, "lifetime_ps": 8.7, "percent_of_heat": 2.2}, {"branch": 1, "at": "q = (0, 1/13, 0)", "equivalent_wavevectors": 2, "frequency_cm-1": 18, "speed_km_per_s": 2.6, "lifetime_ps": 26, "percent_of_heat": 2.2}, {"branch": 2, "at": "q = (1/5, 1/13, 0)", "equivalent_wavevectors": 4, "frequency_cm-1": 26, "speed_km_per_s": 2.6, "lifetime_ps": 13, "percent_of_heat": 2.0}], "heat_capacity_weighted_anharmonic_linewidth_percent_of_frequency": 5.6, "cubic_forces_at_classical_thermal_displacements_percent_of_harmonic": 15, "four_phonon_percent_of_heat_carrying_phonons_scattering": 13, "tunnelling_percent_of_conductivity": 31}, "structure": {"cell": {"a": 10.286, "b": 3.671, "c": 12.36}, "sites": [["Sr", "4c", 0.2572, 0.25, 0.1451], ["La", "4c", 0.063, 0.25, 0.8801], ["La", "4c", 0.1008, 0.25, 0.3923], ["O", "4c", 0.0173, 0.25, 0.2111], ["O", "4c", 0.0615, 0.25, 0.5855], ["O", "4c", 0.2722, 0.25, 0.805], ["O", "4c", 0.3513, 0.25, 0.5084]], "relaxed_in": "r²SCAN", "starting_structure": "a calculated one from the Alexandria database"}, "ground_state": {"method": "r²SCAN", "program": "dft", "energy_above_hull_meV_per_atom": 43, "magnetic_order": "none"}, "notes_on_the_results": {"notes": ["The conductivity would be 11% higher without four-phonon scattering, and 1% lower in the relaxation-time approximation.", "Our own correction for the longest sound waves, which phono3py's mesh samples poorly, gives 9% of the conductivity.", "The grains' walls are taken to scatter every phonon. The conductivity in grains includes 0.52 W/(m K) of tunnelling, which was calculated again with the walls' scattering added to the modes' widths. The values by axis within one grain include tunnelling.", "Tunnelling isn't calculated again for the mean values without four-phonon scattering and with one isotope of each element, but is held at 0.52 W/(m K).", "By the fitted force constants, the lowest optical mode at Γ is 50 cm⁻¹, moving the atoms mostly along b, with 86% of its kinetic energy on Sr and 13% on La (12% on La1); and the lowest mode of the waves that double the cell, at q = (0, 0, 1/2), is 34 cm⁻¹, moving the atoms mostly along a, with 66% of its kinetic energy on La (33% on La2 and 33% on La1), 21% on Sr and 13% on O. Under 40 cm⁻¹ the fit can be off by tens of cm⁻¹, and can hide a weak instability. A mode can be low because its atoms are heavy, so these shares needn't show which atom is held most loosely.", "At 300 K its phonons are strongly damped. Heat then also shifts their frequencies, which is left out, and can change the value by a third or more.", "A separate calculation of its harmonic spectrum, by frozen waves, found no imaginary mode at its own wavevectors.", "The remaining notes are on the crystal's structure and ground state.", "Learned potentials relaxed some other structures of this formula and put them higher, and DFT didn't calculate them, so one may still be lower."]}, "run_times": {"this_property": ["Drawing of randomly displaced supercells: 2 s on 4 vCPUs (Intel Xeon).", "r²SCAN single point, 54 runs: from 10 s (84 atoms, 4 k-points) to 47 s (140 atoms, 4 k-points) on 16 vCPUs (AMD EPYC), summing to 19 min.", "r²SCAN DFPT permittivity and Born charges with their ground state (28 atoms, 20 k-points, further k-points of its own for the field's response): 31 s on 16 vCPUs (AMD EPYC).", "phono3py and FourPhonon, phonon Boltzmann transport with three-phonon scattering and randomly sampled four-phonon processes, after a fit of force constants to given forces (28 atoms, 195 three-phonon q-points): 7.5 min on 16 vCPUs (Intel Xeon).", "Together these used 7.3 vCPU-hours."]}}